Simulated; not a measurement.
{"formula": "MgMnIn4Se8", "space_group": "R3m", "property": "surface energy and work function", "of": {"face": "(0 1 -1 2)", "terminations": ["MnInSe2, with 2 Se at 0.15 Å beneath it as cut", "In, with In2Se2 at 1.42 Å beneath it as cut"]}, "method": {"name": "r²SCAN+rVV10 on a slab", "program": "dft", "known_error": "In our r²SCAN tests on four faces of Fe and Ni, work functions were 0.25 to 1.0 eV too low, and Fe's mean surface energy matched measurement; other magnets' are untested."}, "notes": ["The slab was started in the crystal's magnetic order, and no other was tried at the face.", "The surface stress is rough: in our test on one face of a metal, it went from 0.8 to 1.9 N/m with the mesh and the thickness.", "The moments are sizes, for each element's outermost atoms, however deep those lie. Each is within a sphere whose radius is about 0.4 of its atom's shortest bond, so a change in that bond at the face changes the value by that alone.", "The cut breaks 7.9 In–Se (2.61 to 2.73 Å) and 1.6 Mn–Se (2.66 Å) bonds per nm², for the two new faces together.", "The slab's two sides differ, so its energy and stress are their means, and any pair of numbers is in the order of the terminations.", "The slab is bare and stoichiometric. A learned potential (PET-OMat) chose its cut and starting positions, from which r²SCAN+rVV10 relaxed it, with its middle held. A reconstruction may have been missed, and no other thickness was tried.", "The remaining notes are on the crystal's structure and ground state.", "r²SCAN+rVV10 can give a metal moments that are too large, or that the real one lacks, and can choose the wrong order."], "caution": "The crystal's structure or ground state is in some doubt; see the notes after the results.", "structure": {"cell": {"a": 7.992, "c": 19.365}, "sites": [["Mg", "3a", 0, 0, 0], ["Mn", "3a", 0, 0, 0.3754], ["In", "3a", 0, 0, 0.7613], ["In", "9b", 0.1622, 0.8378, 0.2149], ["Se", "3a", 0, 0, 0.1343], ["Se", "3a", 0, 0, 0.6241], ["Se", "9b", 0.1516, 0.8484, 0.4642], ["Se", "9b", 0.1771, 0.8229, 0.9624]], "relaxed_in": "r²SCAN+rVV10", "starting_structure": "a calculated one from the Alexandria database", "slab": {"atoms": 28, "thickness_A": 11.3, "surface_cell": {"a": 7.93, "b": 7.99, "gamma": 90.0}}}, "values": {"mean_surface_energy_J_per_m2": 0.66, "work_function_eV": [5.87, 4.96], "mean_tensile_surface_stress_averaged_over_directions_N_per_m": 1.4, "outer_atoms_move_out_from_slab_middle_A": [{"Se": 0.21, "Mn": -0.15, "In": -0.16}, {"In": 0.26}], "moment_within_spheres_of_topmost_atoms_μB": [{"Mn": 3.9}, {"Mn": 4.26}], "their_moment_within_spheres_in_the_crystal_μB": [{"Mn": 4.37}, {"Mn": 4.37}]}, "ground_state": {"method": "r²SCAN+rVV10", "program": "dft", "energy_above_hull_meV_per_atom": 15, "magnetic_order": "antiferromagnetic"}, "notes_on_the_results": {"notes": ["Another cut of this face gives 0.56 J/m², as the mean of its two sides.", "The remaining notes are on the crystal's structure and ground state.", "The ground state's bands, in r²SCAN+rVV10, touch or overlap only slightly, and that functional can close a real gap."]}, "run_times": {"this_property": ["The learned potential PET-OMat, first guess at the structure, which DFT may not use (28 atoms): 9 s on 4 vCPUs (AMD EPYC).", "The learned potential PET-OMat, screening and relaxations of candidate slabs, 3 runs (at most 96 atoms): from 1.8 min (1 face) to 2.7 min (7 faces) on 16 vCPUs (AMD EPYC), summing to 6.8 min.", "r²SCAN+rVV10 relaxation in a fixed cell, 6 runs (spin-polarised, cell with vacuum): from 69 s (28 atoms, 25 k-points, 5 steps) to 22 min (56 atoms, 15 k-points, 13 steps) on 16 vCPUs, summing to 59 min.", "r²SCAN+rVV10 single point, 10 runs (spin-polarised): from 3.0 min (28 atoms, 308 k-points) to 20 min (56 atoms, 168 k-points) on 16 vCPUs, summing to 68 min.", "r²SCAN+rVV10 single point with band energies, 2 runs (56 atoms, 28 k-points, bands at 14 k-points, spin-polarised, cell with vacuum): 5.6 to 11 min each on 16 vCPUs.", "Together these used 40 vCPU-hours.", "These runs were for 6 cuts of its faces together."]}}